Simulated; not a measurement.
{"formula": "UIrGa5", "space_group": "P4/mmm", "property": "phonon-limited electrical resistivity", "method": {"name": "An attempt at harmonic phonons and their coupling to each spin's electrons by linear response in PBEsol, without spin–orbit coupling, and then at the Boltzmann equation with the spins held as they came out, whose result our own script scales to the converged plasma energies", "program": "dft"}, "notes": ["Magnons and disorder of the spins are left out. They add to the resistivity and mix the two spins' currents, the more so the nearer the ordering temperature is, which isn't calculated here. PBEsol treats the f electrons of U as ordinary band electrons, which is wrong where they are nearly localised. Spin–orbit coupling, which mixes the spins, is left out too, and may matter with U and Ir.", "These numbers are for spins that are held in order, which can itself make directions differ. If the real crystal orders only below 300 K, or not at all, then at 300 K its current isn't polarised, and any disordered moments may scatter more than the phonons do.", "It's in PBEsol since we don't run r²SCAN's linear response on magnets.", "The remaining notes are on the crystal's structure and ground state.", "A partly filled 5f shell has several states in r²SCAN, and a calculation can end in one that is up to 0.1 eV per atom above the lowest, with another gap and another ranking of the magnetic orders. In our tests, r²SCAN's volumes for metals with moments on uranium ran from 4% too small to 7% too large.", "DFT can miss strong correlation in the 5f bands of uranium, so the real states at the Fermi level may be quite different.", "r²SCAN can give a metal moments that are too large, or that the real one lacks, and can choose the wrong order."], "caution": "Some of these results are doubtful; see the notes after them.", "values": {"resistivity_300K_microohm_cm": null}, "structure": {"cell": {"a": 4.323, "c": 6.767}, "sites": [["U", "1a", 0, 0, 0], ["Ir", "1b", 0, 0, 0.5], ["Ga", "1c", 0.5, 0.5, 0], ["Ga", "4i", 0, 0.5, 0.3015]], "relaxed_in": "r²SCAN", "starting_structure": "a measured one from the Crystallography Open Database"}, "ground_state": {"method": "r²SCAN", "program": "dft", "energy_above_hull_meV_per_atom": 0, "magnetic_order": "antiferromagnetic"}, "notes_on_the_results": {"notes": ["No value is given. It is a semimetal or a poor metal, with a plasma energy of 0.76 eV and 0.19 states per eV per atom in PBEsol for both spins together, whose few or slow carriers depend too much on the functional and the mesh.", "Its Fermi surface has features that are too fine for the mesh. The run's numbers follow all the same. They may be far off.", "The DFT code relaxed the crystal again in PBEsol, starting from the ground state's magnetic order, where its volume is 2.8% smaller. The moments within its atoms' spheres are 28% below the ground state's. Linear response gave its harmonic phonons and their coupling to each spin's electrons, on a mesh that stands for a supercell 13 Å wide.", "With the spins held as they came out, the Boltzmann equation gives a perfect crystal 61.9 μΩ cm from phonons at 300 K, as the inverse of its mean conductivity. It is 46.2 in the plane of a and b, and 192 along c. The mean free path, weighted by the current, is 20.1 nm.", "Carriers, in PBEsol: those of each spin have a plasma energy of 0.54 eV and 0.10 states per eV per atom, with λ = 0.023 and λ_tr = 0.025. λ_tr counts each collision by how much it turns the current.", "The two spins conduct alike along every direction, so the current isn't polarised.", "By Drude's formula, the resistivity is scaled from the plasma energies on the Fermi surface's mesh to the converged ones. On half as many points along each axis of that mesh, it differs by up to 59%. For a spin that carries much of the current, the density of states on the mesh for the Fermi surface is 34% below the converged one, so λ is probably about as much too low. The phonons' own mesh wasn't refined. The phonons were calculated directly at none of the wavevectors that would double the magnetic cell, so an instability there could be missed.", "The remaining notes are on the crystal's structure and ground state.", "The ground state's moments on uranium are the spins alone, without the orbital moments that spin–orbit coupling brings. The real moments on uranium, and their order, may be quite different, and in many such metals they vanish."], "on_the_method": {"known_error": "It leaves out magnons and disorder of the spins, and in our tests it gave 0.24 to 0.79 times the measured resistivities of seven magnets that are ordered at 300 K, and Fe's current a polarisation of 21%, against 77% measured in a film (arXiv:2412.20531), but no crystal in those tests has f electrons among its bands. Those runs had passed the checks that this one failed."}}, "run_times": {"this_property": ["PBEsol single point, 2 runs (14 atoms, spin-polarised): 6 s (36 k-points) and 20 s (392 k-points) on 4 vCPUs (AMD EPYC).", "PBEsol relaxation (14 atoms, 75 k-points, spin-polarised, 6 steps): 63 s on 4 vCPUs (AMD EPYC).", "PBEsol relaxation (14 atoms, 147 k-points, spin-polarised, 2 steps): 27 s on 16 vCPUs (AMD EPYC).", "PBEsol DFPT electron–phonon coupling with its ground state and Boltzmann resistivity (14 atoms, 72 k-points, 9-point q-mesh, 1,944-point fine k- and q-mesh, spin-polarised): 70 min on 60 vCPUs (AMD EPYC).", "Together these used 70 vCPU-hours."]}}